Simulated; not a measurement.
{"formula": "CuNiCoS4", "space_group": "Imma", "property": "electric field gradients and quadrupole couplings", "method": {"name": "r²SCAN", "program": "our DFT code", "known_error": "In our tests on 74 crystals, 83 quadrupole couplings of various elements lay typically 10% from the measured ones, and within 25% four times in five, though small ones can be far off."}, "notes": ["The gradients are for atoms at rest. Vzz is the tensor's principal value of largest size. A coupling is the size of eQVzz/h, for the isotope's tabulated quadrupole moment Q (Stone, IAEA, INDC(NDS)-0833, 2021). A site's number counts its element's sites in the structure's order.", "The gradient at Ni is less sure than the known error says. In our repeats of gradients over 0.3 × 10²¹ V/m² that passed our other checks, our DFT code's and VASP's sizes differed by over a quarter at 17 of 48 sites of Ni and 12 of 44 of Ir, against 4% of all others."], "caution": "Some of these results are doubtful; see the notes after them.", "structure": {"cell": {"a": 6.672, "b": 6.748, "c": 9.457}, "sites": [["Cu", "4e", 0, 0.25, 0.6277], ["Ni", "4a", 0, 0, 0], ["Co", "4c", 0.25, 0.25, 0.25], ["S", "8h", 0, 0.0269, 0.2396], ["S", "8i", 0.2273, 0.25, 0.0131]], "relaxed_in": "r²SCAN", "starting_structure": "a calculated one from the Materials Project"}, "values": {"sites": {"Cu": {"Vzz_1e21_V_per_m2": -0.18, "asymmetry": 0.9, "Vzz_axis": "along b", "isotope": "63Cu", "quadrupole_coupling_size_MHz": 0.938, "highest_NQR_line_MHz": 0.528}, "Ni": {"Vzz_1e21_V_per_m2": -2.47, "asymmetry": 0.03, "isotope": "61Ni", "quadrupole_coupling_size_MHz": 9.66, "highest_NQR_line_MHz": 4.83}, "Co": {"Vzz_1e21_V_per_m2": -2.63, "asymmetry": 0.29, "isotope": "59Co", "quadrupole_coupling_size_MHz": 26.7, "highest_NQR_line_MHz": 5.67}, "S1": {"Vzz_1e21_V_per_m2": 3.74, "asymmetry": 0.04, "isotope": "33S", "quadrupole_coupling_size_MHz": 6.27, "highest_NQR_line_MHz": 3.14}, "S2": {"Vzz_1e21_V_per_m2": -3.56, "asymmetry": 0.05, "isotope": "33S", "quadrupole_coupling_size_MHz": 5.97, "highest_NQR_line_MHz": 2.99}}}, "ground_state": {"method": "r²SCAN", "program": "our DFT code", "energy_above_hull_meV_per_atom": 0, "magnetic_order": "none"}, "notes_on_the_results": {"notes": ["At Cu, a coarser mesh of k-points changes the gradient by 12%.", "By Löwdin's projections, Cu's d orbitals hold 9.66 electrons, and dxy + dx²−y² − (dxz + dyz)/2 − dz² is +0.02, with z along the axis of Vzz. These counts move charge from anions to cations, so they compare only between sites with like neighbours, and to about 0.03 electron. A positive imbalance makes Vzz more positive, but uneven p orbitals, which aren't counted, often outweigh it.", "At Ni, Co, S1 and S2, a coarser mesh of k-points may change the gradient by up to a quarter, or by 0.04 × 10²¹ V/m² where it is small.", "Where the asymmetry is near 1, Vzz's sign and axis say little."]}, "run_times": {"this_property": ["Our DFT code, r²SCAN single point with electric field gradients, 2 runs (14 atoms): 10 s (432 k-points) and 22 s (10×10×10 k-mesh) on 16 vCPUs (AMD EPYC).", "Our DFT code, r²SCAN single point (14 atoms, 432 k-points): 13 s on 16 vCPUs (AMD EPYC).", "Together these used 12 vCPU-minutes."]}}